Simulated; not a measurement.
{"formula": "YOI", "space_group": "P4/nmm", "property": "spin–orbit splittings at the band edges", "method": {"name": "r²SCAN with spin–orbit coupling", "program": "dft", "known_error": "In our tests on 11 semiconductors with no atom heavier than tellurium, r²SCAN's split-off energies were typically 5% under the measured ones (in Carrier and Wei, arXiv:cond-mat/0403409), while its gaps are usually too narrow, and its spin splittings have had only one test against measurement (Sakano et al., arXiv:1205.3005)."}, "notes": ["The bands, and so the gap, were made self-consistent with spin–orbit coupling, with no atom moved.", "The crystal has an inversion, which with time reversal keeps every level twofold, so no band's spins are split.", "Coordinates of k are in the reciprocal axes of the conventional cell.", "The remaining notes are on the crystal's structure and ground state.", "The gap in r²SCAN+rVV10 is typically 20 to 30% too narrow, by our tests.", "With spin–orbit coupling a gap in r²SCAN+rVV10 is usually too narrow, so it needn't be nearer the real one than the gap without."], "caution": "The crystal's structure or ground state is in some doubt; see the notes after the results.", "structure": {"origin_choice": 2, "cell": {"a": 3.922, "c": 9.196}, "sites": [["Y", "2c", 0.25, 0.25, 0.118], ["O", "2a", 0.75, 0.25, 0], ["I", "2c", 0.25, 0.25, 0.6762]], "relaxed_in": "r²SCAN+rVV10", "starting_structure": "a calculated one from the Materials Project"}, "values": {"r²SCAN_gap_without_the_coupling_eV": 3.89, "r²SCAN_gap_with_the_coupling_eV": 3.64, "valence_top_at": "Γ", "conduction_bottom_at": "near k = (0.44, 0.42, 0)", "valence_spin_splitting_meV": 0, "valence_spin_splitting_coefficient_α_eV_Å": 0, "conduction_spin_splitting_meV": 0, "conduction_spin_splitting_coefficient_α_eV_Å": 0}, "ground_state": {"method": "r²SCAN+rVV10", "program": "dft", "energy_above_hull_meV_per_atom": 0, "magnetic_order": "none"}, "notes_on_the_results": {"notes": ["Without the coupling, neither edge is a threefold level that lies clear of the other bands, so no split-off energy is given.", "The remaining notes are on the crystal's structure and ground state.", "Learned potentials relaxed some other structures of this formula and put them higher, and DFT didn't calculate them, so one may still be lower."]}, "run_times": {"this_property": ["r²SCAN single point, 2 runs (6 atoms): 5 s (64 k-points) and 8 s (256 k-points) on 4 vCPUs (AMD EPYC).", "r²SCAN single point with band energies, 4 runs (6 atoms, 64 k-points): from 3 s (bands at 10 k-points) to 9 s (bands at 63 k-points) on 4 vCPUs (AMD EPYC), summing to 25 s.", "r²SCAN+SOC single point with band energies (6 atoms, 64 k-points, with a search for the band edges over many further k-points): 7 s on 16 vCPUs (AMD EPYC).", "Together these used 4.4 vCPU-minutes."]}}